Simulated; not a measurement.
{"formula": "C14H16N2S4", "space_group": "C2/c", "property": "spin–orbit splittings at the band edges", "method": {"name": "r²SCAN with spin–orbit coupling", "program": "dft", "known_error": "In our tests on 11 semiconductors with no atom heavier than tellurium, r²SCAN's split-off energies were typically 5% under the measured ones (in Carrier and Wei, arXiv:cond-mat/0403409), while its gaps are usually too narrow, and its spin splittings have had only one test against measurement (Sakano et al., arXiv:1205.3005)."}, "notes": ["The bands, and so the gap, were made self-consistent with spin–orbit coupling, with no atom moved.", "The crystal has an inversion, which with time reversal keeps every level twofold, so no band's spins are split.", "Coordinates of k are in the reciprocal axes of the conventional cell.", "The remaining notes are on the crystal's structure and ground state.", "In a crystal of molecules, the gap in r²SCAN+rVV10 was typically 35 to 45% narrower than by G₀W₀ in our tests."], "values": {"r²SCAN_gap_without_the_coupling_eV": 3.5, "r²SCAN_gap_with_the_coupling_eV": 3.5, "valence_top_at": "Γ", "conduction_bottom_at": "near k = (0.75, 0, 0.29)", "valence_spin_splitting_meV": 0, "valence_spin_splitting_coefficient_α_eV_Å": 0, "conduction_spin_splitting_meV": 0, "conduction_spin_splitting_coefficient_α_eV_Å": 0}, "structure": {"cell": {"a": 23.525, "b": 7.171, "c": 8.716, "beta": 94.15}, "sites": [["C", "4e", 0, 0.0552, 0.25], ["C", "4e", 0, 0.6675, 0.25], ["C", "8f", 0.0384, 0.2354, 0.8486], ["C", "8f", 0.039, 0.041, 0.8487], ["C", "8f", 0.0809, 0.0622, 0.4549], ["C", "8f", 0.1326, 0.4912, 0.6412], ["C", "8f", 0.1551, 0.2432, 0.2713], ["C", "8f", 0.1865, 0.4535, 0.064], ["H", "4e", 0, 0.2063, 0.25], ["H", "4e", 0, 0.5164, 0.25], ["H", "8f", 0.0684, 0.3106, 0.9263], ["H", "8f", 0.0693, 0.2082, 0.4651], ["H", "8f", 0.0843, -0.0009, 0.5691], ["H", "8f", 0.0986, 0.4542, 0.5548], ["H", "8f", 0.1404, 0.3681, 0.7147], ["H", "8f", 0.177, 0.3841, 0.9537], ["H", "8f", 0.2148, 0.4291, 0.5466], ["N", "8f", 0.114, 0.6453, 0.7355], ["S", "8f", 0.1538, 0.0537, 0.396], ["S", "8f", 0.222, 0.2859, 0.1953]], "relaxed_in": "r²SCAN+rVV10", "starting_structure": "a measured one from the Crystallography Open Database"}, "ground_state": {"method": "r²SCAN+rVV10", "program": "dft", "energy_above_hull_meV_per_atom": 184, "magnetic_order": "none"}, "notes_on_the_results": {"notes": ["Without the coupling, neither edge is a threefold level that lies clear of the other bands, so no split-off energy is given.", "The remaining notes are on the crystal's structure and ground state.", "Its volume ends 8% smaller than in the measured structure from which it began. The calculation leaves out thermal and zero-point expansion."]}, "run_times": {"this_property": ["r²SCAN single point, 2 runs (72 atoms): 10 s (64 k-points) and 13 s (15 k-points) on 16 vCPUs.", "r²SCAN single point with band energies, 2 runs (72 atoms, 15 k-points): 12 s (bands at 42 k-points) and 27 s (bands at 22 k-points) on 16 vCPUs.", "r²SCAN+SOC single point with band energies (72 atoms, 15 k-points, with a search for the band edges over many further k-points): 32 s on 16 vCPUs (Intel Xeon).", "Together these used 25 vCPU-minutes."]}}